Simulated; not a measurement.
{"formula": "BaS", "space_group": "Fm-3m", "property": "the electronic and static permittivities, Born charges and optical vibrations at Γ", "method": {"name": "the dielectric response, starting from the crystal as relaxed in B3LYP", "program": "our DFT code", "run_in": "B3LYP", "as_run": ["Our DFT code calculated the response to a field and the vibrations at Γ by perturbation theory in B3LYP, for the relaxed crystal."], "by_quantity": ["birefringence: B3LYP, of the electrons alone, at long wavelengths; in size", "refractive index: B3LYP, of the electrons alone, at long wavelengths"], "in_general": "Perturbation theory gives the electronic permittivity and, except in most magnets, the Born charges. Where it can't take the ground state's functional, another stands in. Harmonic vibrations give the ions' part. Against measurements, r²SCAN's electronic permittivity was typically 5% off (HSE06's 2%), at worst 31% high or 66% low, and the top frequency 3%. Across 120 crystals, r²SCAN's static permittivity was typically 4% off below 20, and 21% above. Our DFT code gives the electrons' response and force constants. A repeat uses VASP. Our own scripts take slopes where runs give only forces or Berry phases, impose symmetry and sum rules, find the modes, and apply Gonze and Lee's formulas."}, "notes": ["Our DFT code calculated the response to a field and the vibrations at Γ by perturbation theory in B3LYP, for the relaxed crystal."], "values": {"electronic_permittivity": 4.14, "static_permittivity": 13.8, "refractive_index": 2.035, "birefringence": 0, "lowest_optical_vibration_at_Γ_in_cm⁻¹": 136, "highest_vibration_at_Γ_without_the_longitudinal_shift_in_cm⁻¹": 136, "highest_vibration_at_Γ_with_the_longitudinal_shift_in_cm⁻¹": 248}, "structure": {"cell": {"a": 6.499}, "sites": [["Ba", "4a", 0, 0, 0], ["S", "4b", 0.5, 0.5, 0.5]], "relaxed_in": "B3LYP", "starting_structure": "a measured one from the Crystallography Open Database"}, "notes_on_the_results": {"notes": ["Electronic permittivity ε∞, with the ions held: 4.14. Well below the gap and above the vibrations, the mean gives a refractive index of 2.035.", "Born charges in e, as means over directions: Ba +2.54, S −2.54.", "Static permittivity, with the ions free and the cell held: 13.8. The ions' part comes from the vibration at 136 cm⁻¹, whose kinetic energy is 81% S and 19% Ba.", "Optical vibrations at Γ, without the longitudinal shift, in cm⁻¹: 136* (×3). Those marked * are infrared-active. With the field that a long polar wave brings, the highest frequency in any direction is 248 cm⁻¹."]}, "run_times": {"this_calculation": ["Our DFT code, B3LYP DFPT Γ-point phonons with their ground state (2 atoms, 6×6×6 k-mesh): 20 s on 16 vCPUs (Intel Xeon).", "Our DFT code, B3LYP single point (2 atoms, 4×4×4 k-mesh): 3 s on 16 vCPUs (Intel Xeon).", "Our DFT code, B3LYP DFPT permittivity and Born charges with their ground state, 2 runs (2 atoms): 7 s (4×4×4 k-mesh) and 25 s (6×6×6 k-mesh) on 16 vCPUs (Intel Xeon).", "Together these used 15 vCPU-minutes."]}}